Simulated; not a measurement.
{"reaction": "[Co(H₂O)₆]²⁺ + CHO₂⁻ ⇌ [Co(CHO₂)(H₂O)₅]⁺ + H₂O", "what": "Binding of CHO₂⁻, to give Co(II) with 1 × formate, at a net charge of +1", "ligand": {"name": "formate", "as_a_neutral_molecule": "CH₂O₂", "SMILES_without_its_movable_protons,_and_with_its_donors_numbered": "[O-:1]C=[O:2]"}, "about": "An equilibrium in water at 25 °C and infinite dilution, of the sort that decides what wet etches, cleans and polishes dissolve and keep in solution. A complex here has one central atom, and is given in its lowest form found, with whatever number of bound waters that has. Ions and ligands are crossed to fill series, so many of these species would really precipitate, polymerise or react further, or form too slowly to be seen, and none of that is considered.", "series": ["Binding of CHO₂⁻, to give M(II) with 1 × formate, at a net charge of +1", "Binding of L, with a charge of −1, to give Co(II) with 1 × L, at a net charge of +1", "Binding of CHO₂⁻, to give Co(II) with n × formate, at a net charge of +2 − n"], "method": {"solvent": "There are two models of the water, both inside a continuum. The fuller one gives each solute 12 explicit outer waters, beyond any that are bound to its centre. The other has no outer waters. The continuum has no hydrogen bonds, and hydrates small or highly charged ions too weakly, so without outer waters a reaction that neutralises charge is often too favourable by many powers of ten.", "structures": "The learned potential OrbMol-v2, with a cheap continuum and corrections from DFT, searched the number of bound waters, the donors, the protons' places, the shape and the conformation. The lowest forms were then relaxed in B3LYP-D4 by PySCF, in C-PCM water with SMD's radii, with def2-SVP on H to F, def2-TZVP on heavier atoms (less the main groups' f functions), and diffuse functions on N, chalcogens and halogens. They were ranked by their free energy in ωB97M-V, the main method, less 8 kJ/mol for each bound water, which is our estimate of its gain from outer waters. The lowest was given outer waters, as were any close second and any likely form with one or two more bound waters, which may last only among outer ones. The lowest of those was then taken, by that method and the potential's vibrations, or by DFT's own where those were in doubt. It's used in every method. The model with no outer waters uses the form from which that cluster was begun, which needn't be its own lowest. Except under its clusters, a species is described below as it is with no outer waters.", "outer_waters": "The learned potential searched about 250 arrangements of the outer waters on that form, and B3LYP-D4 relaxed the whole of the likeliest cluster in which the solute keeps its protons and ligands. Its vibrations are from one-sided differences of DFT's forces, less the potential's estimate of their anharmonic error. A solute X has the chemical potential of X(H₂O)₁₂, less that of (H₂O)₁₂ at a twelfth of the liquid's concentration. One minimum so stands for the liquid's many arrangements. Bound waters may come off as it relaxes, which leaves more than 12 outer ones, and those further ones are subtracted at water's own chemical potential. The solute's conformation isn't searched again among the waters, so it may keep an inner hydrogen bond that they would really open. A free ligand, or an ion with only water's ligands, usually has the mean of two or three independent searches. Any CCSD(T) value with outer waters is ωB97M-V's, plus what CCSD(T) changes in the reaction without them, in which each proton is for this counted as H₃O⁺ less H₂O. There is none if a species has another form among the waters.", "free_energies": "All methods share the terms for nuclear motion: a rigid rotor with B3LYP-D4's unscaled harmonic vibrations, from differences of its forces, with Grimme's free-rotor entropy for modes under about 100 cm⁻¹. Small imaginary wavenumbers, which waters' nearly free turns often give, count as real. The terms include the spin's multiplicity and the symmetry number, which for a complex and its clusters is that of its donors on the nearest ideal polyhedron, halved if it's chiral and its ligand isn't. A linear complex has the whole molecule's, if that is larger. Other forms, conformers and orbital degeneracy aren't counted. Solutes are at 1 mol/L, and water is the pure liquid.", "energies": "Final energies are single points by PySCF, in the def2-TZVPD basis with density fitting, in SMD's continuum of water at 25 °C, with SMD18's radii for Br and I and at least 2 Å for each metal. Elements past Kr have def2's scalar-relativistic core potentials, and there is no other relativity, no spin–orbit coupling and no counterpoise correction. The second continuum is C-PCM, with 1.2 times the van der Waals radii (1.32 Å for H, and at least 2.4 Å for metals) and no surface tensions. The values in a vacuum are on the same structures. There most ions with two or more negative charges don't bind their last electrons, which only the basis holds in. Open shells are unrestricted. Several fillings of the centre's open shell were tried where its levels lie close.", "water": "With outer waters, a water molecule's chemical potential is the step from (H₂O)₁₂ to (H₂O)₁₃, by the means of about 16 searches of each. Without them, it's that of one molecule in the continuum, at 55.34 mol/L.", "properties": "Charges, spins and Wiberg's bond orders are of ωB97M-V's orbitals in SMD, in intrinsic atomic orbitals that are built on the free atoms' Hartree–Fock orbitals. The frontier levels are that calculation's too, where the lowest empty one is often a diffuse state, and the dipole is about the centre of mass.", "tests": "Of 464 species that were searched again with twice the starts, 13 came out over 14 kJ/mol lower with outer waters, which is 2.5 powers of ten in a constant, and 13 as much higher. The largest fall was 25 kJ/mol. Of 925 searches of outer waters on ions that had several, 1 ended over 25 kJ/mol above their middle one, or the lower of two. Such a stray is left out, but wouldn't be noticed in a complex with a ligand, which nearly always has only one. In 189 reactions with no outer waters, ωB97M-V/def2-QZVPPD was 2.9 kJ/mol from the main method on average (4.2% of their free energies' mean size). In 189 reactions with no outer waters, ωB97M-V by Psi4 was 0.9 kJ/mol from the main method on average (1.3% of their free energies' mean size).", "runs": "The runs below include those on rival forms, whose warnings needn't apply to the forms that are used."}, "results": [{"model": "with 12 outer waters", "equation": "[Co(H₂O)₆]²⁺ + CHO₂⁻ ⇌ [Co(CHO₂)(H₂O)₅]⁺ + H₂O", "known_error": "Against 553 binding constants that were measured, or follow from measured constants, ωB97M-V's values with 12 outer waters were 2.5 powers of ten off on average (50% of their mean size), with a mean error of +1.8. The other methods' average misses were: PBE0-D3(BJ) 3.3, r²SCAN-D4 2.9, CCSD(T) 2.5 (on 131). Between like-charged cases that differ only in the ion or the ligand, the 2741 changes were off by 67% of their measured mean size, and 92% of the 1754 of a power of ten or more had the right sign. Within one oxidation state, the 2708 changes were off by 67% of their measured mean size, and 92% of the 1736 of a power of ten or more had the right sign. The check of ωB97M-V, whose marks were 2 powers of ten, 50% and 85%, was missed. For the 270 with a ligand that we class, like this one, as binding by one donor, the mean error was +0.3, with a standard deviation of 1.9. For the 137 with this case's charges, the mean error was +1.3, with a standard deviation of 2.0. For the 52 with this ion, the mean error was +2.8, with a standard deviation of 2.4. For the 4 with this ligand, the mean error was +1.9.", "scatter": "Independent searches of one solute's outer waters scatter by about 6 kJ/mol, which here is a standard deviation of about 1.3 in the value.", "log₁₀ K of binding": {"ωB97M-V": 3.0, "PBE0-D3(BJ)": 3.3, "r²SCAN-D4": 3.5}, "agreement": "The 3 methods agree in sign, and span 0.5, or 17% of ωB97M-V's value. They share the structures and the model of the water, whose errors aren't in that spread."}, {"model": "with no outer waters", "equation": "[Co(H₂O)₆]²⁺ + CHO₂⁻ ⇌ [Co(CHO₂)(H₂O)₅]⁺ + H₂O", "known_error": "Against 553 binding constants that were measured, or follow from measured constants, ωB97M-V's values with no outer waters were 9.3 powers of ten off on average (185% of their mean size), with a mean error of +9.3. The other methods' average misses were: PBE0-D3(BJ) 10.0, r²SCAN-D4 10.1, LC-ωPBE-D3(BJ) 10.4, CCSD(T) 9.1 (on 188). Between like-charged cases that differ only in the ion or the ligand, the 2741 changes were off by 121% of their measured mean size, and 93% of the 1754 of a power of ten or more had the right sign. Within one oxidation state, the 2708 changes were off by 120% of their measured mean size, and 93% of the 1736 of a power of ten or more had the right sign. The check of ωB97M-V, whose marks were 2 powers of ten, 50% and 85%, was missed. For the 270 with a ligand that we class, like this one, as binding by one donor, the mean error was +6.9, with a standard deviation of 5.1. For the 137 with this case's charges, the mean error was +7.7, with a standard deviation of 4.2. For the 52 with this ion, the mean error was +7.8, with a standard deviation of 5.1. For the 4 with this ligand, the mean error was +5.5.", "log₁₀ K of binding": {"ωB97M-V": 6.2, "PBE0-D3(BJ)": 6.5, "r²SCAN-D4": 7.1, "LC-ωPBE-D3(BJ)": 6.1}, "agreement": "The 4 methods agree in sign, and span 1.0, or 16% of ωB97M-V's value. They share the structures and the model of the water, whose errors aren't in that spread.", "in_another_continuum": {"ωB97M-V in C-PCM": 10.6}}], "free_energy's_parts_kJ_per_mol": {"ωB97M-V energy in a vacuum": -888.0, "ωB97M-V SMD solvation": 835.1, "B3LYP-D4 nuclear motion, with spin and symmetry": 17.4, "total with no outer waters": -35.5, "ωB97M-V change to the model with outer waters": 18.6, "total with 12 outer waters": -16.9}, "species": [{"species": "[Co(H₂O)₆]²⁺", "spin": "quartet", "spins_tried": ["quartet"], "ωB97M-V_⟨S²⟩": 3.754, "coordination_number": 6, "shape": "octahedral", "bonds_to_the_centre": [{"donor": "H₂O", "B3LYP-D4_lengths_Å": [2.112, 2.113, 2.113, 2.126, 2.126, 2.126], "ωB97M-V_bond_orders": [0.16, 0.16, 0.16, 0.16, 0.16, 0.16]}], "ωB97M-V_charges_e": {"Co": 1.44, "H₂O, on average": 0.09}, "ωB97M-V_spin_on_the_centre": 2.8, "most_positive_proton": {"on": "O", "ωB97M-V_charge_e": 0.436, "B3LYP-D4_bond_length_Å": 0.971}, "ωB97M-V_levels_eV": {"highest filled": -10.672, "lowest empty": 0.311}, "ωB97M-V_dipole_D": 8.37, "ωB97M-V_SMD_solvation_energy_kJ_per_mol": -928.8, "B3LYP-D4_zero_point_energy_kJ_per_mol": 384.8, "B3LYP-D4_symmetric_stretch_of_the_bonds_to_the_centre_cm⁻¹": 346, "symmetry_number": 24, "searched": {"relaxations by the learned potential": 396, "constitutions ranked by DFT": 13, "forms that DFT began to relax": 12}, "other_forms": [{"form": "[Co(H₂O)₅]²⁺", "spin": "quartet", "shape": "trigonal bipyramidal", "donors": {"H₂O": 5}, "free_energy_above_it_with_no_outer_waters_kJ_per_mol": {"ωB97M-V": 27.5, "PBE0-D3(BJ)": 23.6, "r²SCAN-D4": 29.8, "LC-ωPBE-D3(BJ)": 21.7}}], "its_clusters_with_outer_waters": [{"hydrogen_bonds_given_to_the_outer_waters": 12, "hydrogen_bonds_taken_from_them": 6, "ωB97M-V_charge_on_them_e": 0.52, "B3LYP-D4_bonds_to_the_centre_Å": {"H₂O": [2.138, 2.142, 2.143, 2.153, 2.156, 2.156]}, "ωB97M-V_chemical_potential_less_that_with_no_outer_waters_kJ_per_mol": -12.3}, {"hydrogen_bonds_given_to_the_outer_waters": 12, "hydrogen_bonds_taken_from_them": 3, "ωB97M-V_charge_on_them_e": 0.63, "B3LYP-D4_bonds_to_the_centre_Å": {"H₂O": [2.072, 2.134, 2.137, 2.148, 2.15, 2.172]}, "ωB97M-V_chemical_potential_less_that_with_no_outer_waters_kJ_per_mol": -23.4}, {"hydrogen_bonds_given_to_the_outer_waters": 12, "hydrogen_bonds_taken_from_them": 4, "ωB97M-V_charge_on_them_e": 0.59, "B3LYP-D4_bonds_to_the_centre_Å": {"H₂O": [2.073, 2.13, 2.151, 2.156, 2.162, 2.167]}, "ωB97M-V_chemical_potential_less_that_with_no_outer_waters_kJ_per_mol": -14.9}]}, {"species": "CHO₂⁻", "spin": "singlet", "ωB97M-V_most_negative_donor's_charge_e": -0.79, "ωB97M-V_levels_eV": {"highest filled": -9.673, "lowest empty": 1.346}, "ωB97M-V_dipole_D": 2.6, "ωB97M-V_SMD_solvation_energy_kJ_per_mol": -293.4, "B3LYP-D4_zero_point_energy_kJ_per_mol": 53.9, "symmetry_number": 2, "searched": {"relaxations by the learned potential": 132, "constitutions ranked by DFT": 1, "forms that DFT began to relax": 1}, "its_clusters_with_outer_waters": [{"hydrogen_bonds_given_to_the_outer_waters": 0, "hydrogen_bonds_taken_from_them": 5, "ωB97M-V_charge_on_them_e": -0.35, "ωB97M-V_chemical_potential_less_that_with_no_outer_waters_kJ_per_mol": -6.1}, {"hydrogen_bonds_given_to_the_outer_waters": 0, "hydrogen_bonds_taken_from_them": 4, "ωB97M-V_charge_on_them_e": -0.31, "ωB97M-V_chemical_potential_less_that_with_no_outer_waters_kJ_per_mol": -7.2}, {"hydrogen_bonds_given_to_the_outer_waters": 0, "hydrogen_bonds_taken_from_them": 5, "ωB97M-V_charge_on_them_e": -0.34, "ωB97M-V_chemical_potential_less_that_with_no_outer_waters_kJ_per_mol": -8.3}]}, {"species": "[Co(CHO₂)(H₂O)₅]⁺", "spin": "quartet", "spins_tried": ["quartet"], "ωB97M-V_⟨S²⟩": 3.754, "coordination_number": 6, "shape": "octahedral", "opposite_each_other": ["H₂O and H₂O", "H₂O and H₂O", "H₂O and carboxyl O of CHO₂"], "bonds_to_the_centre": [{"donor": "carboxyl O of CHO₂", "B3LYP-D4_lengths_Å": [2.074], "ωB97M-V_bond_orders": [0.2]}, {"donor": "H₂O", "B3LYP-D4_lengths_Å": [2.12, 2.132, 2.132, 2.141, 2.145], "ωB97M-V_bond_orders": [0.17, 0.15, 0.15, 0.15, 0.15]}], "ωB97M-V_charges_e": {"Co": 1.42, "CHO₂": -0.76, "H₂O, on average": 0.07}, "ωB97M-V_spin_on_the_centre": 2.8, "most_positive_proton": {"on": "O", "ωB97M-V_charge_e": 0.434, "B3LYP-D4_bond_length_Å": 0.971}, "ωB97M-V_levels_eV": {"highest filled": -10.114, "lowest empty": 0.494}, "ωB97M-V_dipole_D": 11.93, "ωB97M-V_SMD_solvation_energy_kJ_per_mol": -356.3, "B3LYP-D4_zero_point_energy_kJ_per_mol": 383.1, "symmetry_number": 4, "searched": {"relaxations by the learned potential": 176, "constitutions ranked by DFT": 15, "forms that DFT began to relax": 9}, "other_forms": [{"form": "[Co(CHO₂)(H₂O)₄]⁺", "spin": "quartet", "shape": "octahedral", "donors": {"carboxyl O of CHO₂": 2, "H₂O": 4}, "free_energy_above_it_with_no_outer_waters_kJ_per_mol": {"ωB97M-V": 3.0, "PBE0-D3(BJ)": 5.4, "r²SCAN-D4": 6.3, "LC-ωPBE-D3(BJ)": 0.5}}], "B3LYP-D4_harmonic_wavenumbers_cm⁻¹": "36 67 76 92 99 105 124 129 130 137 140 149 155 175 227 242 244 272 311 327 329 344 380 394 406 415 437 531 555 563 574 627 751 970 1065 1378 1392 1576 1580 1582 1583 1584 1611 2997 3075 3750 3750 3752 3753 3798 3826 3827 3827 3827", "B3LYP-D4_atoms_Å": "Co 0.000 0.000 0.000; O -0.800 -0.691 1.784; C -0.447 -1.690 2.483; O 0.519 -2.453 2.250; H -1.065 -1.890 3.386; O 0.702 0.772 -1.869; O -1.284 -1.269 -1.135; O -1.405 1.602 -0.075; O 1.519 -1.479 0.030; O 1.235 1.332 1.140; H 0.996 1.697 -1.863; H 1.431 0.272 -2.271; H -1.235 -1.154 -2.098; H -1.162 -2.220 -0.981; H -2.094 1.513 -0.753; H -1.881 1.756 0.757; H 1.264 -1.989 0.857; H 1.471 -2.109 -0.706; H 1.944 0.896 1.640; H 1.675 2.030 0.627", "its_clusters_with_outer_waters": [{"hydrogen_bonds_given_to_the_outer_waters": 9, "hydrogen_bonds_taken_from_them": 6, "ωB97M-V_charge_on_them_e": 0.32, "B3LYP-D4_bonds_to_the_centre_Å": {"carboxyl O of CHO₂": [2.126], "H₂O": [2.127, 2.14, 2.141, 2.157, 2.16]}, "ωB97M-V_chemical_potential_less_that_with_no_outer_waters_kJ_per_mol": -14.6}], "the_first_cluster's_B3LYP-D4_atoms_Å": "Co 0.000 0.000 0.000; O -0.493 -0.576 1.986; C 0.057 -1.443 2.735; O 1.054 -2.143 2.444; H -0.402 -1.573 3.739; O 0.540 0.595 -2.005; O -0.717 -1.889 -0.753; O -1.924 0.870 -0.355; O 1.941 -0.862 0.262; O 0.690 1.844 0.804; H 0.061 1.404 -2.297; H 1.514 0.740 -2.152; H -0.523 -1.974 -1.716; H -0.292 -2.688 -0.333; H -2.610 0.159 -0.398; H -2.248 1.546 0.302; H 1.795 -1.472 1.029; H 2.215 -1.403 -0.527; H 1.662 1.932 0.705; H 0.282 2.677 0.450; O -0.667 4.043 -0.044; H -0.886 3.753 -0.954; H -1.435 3.739 0.492; O 0.437 -4.017 0.427; H 1.253 -4.290 -0.046; H 0.749 -3.517 1.208; O -1.971 1.199 3.466; H -1.448 0.547 2.937; H -1.334 1.586 4.087; O 3.408 1.403 0.354; H 3.055 0.490 0.483; H 4.158 1.496 0.960; O -1.281 2.593 -2.381; H -1.841 2.714 -3.163; H -1.758 1.966 -1.788; O 0.234 -1.755 -3.305; H -0.149 -1.832 -4.192; H 0.276 -0.793 -3.090; O 2.683 -2.151 -1.995; H 1.877 -2.152 -2.556; H 2.809 -3.086 -1.718; O -3.408 -1.415 -0.427; H -2.511 -1.793 -0.581; H -3.909 -1.606 -1.235; O 3.220 0.690 -2.355; H 3.304 -0.281 -2.282; H 3.484 1.025 -1.472; O -2.671 2.780 1.378; H -2.459 2.311 2.223; H -3.627 3.017 1.411; O -5.352 3.464 1.471; H -5.912 2.836 0.988; H -5.525 4.319 1.045; O 2.787 -4.731 -0.970; H 3.543 -4.945 -0.400; H 2.713 -5.483 -1.579"}], "run_times": ["a search by a learned potential (OrbMol-v2, with a cheap continuum), with single points by B3LYP-D4 in C-PCM water in PySCF, 4 runs (3 to 22 atoms): 18 to 286 s each on 8 vCPUs (AMD EPYC).", "relaxation of the likeliest forms by B3LYP-D4 in C-PCM water, in PySCF, 3 runs (20 to 22 atoms): 819 to 1,955 s each on 8 vCPUs (AMD EPYC, Intel Xeon).", "a search by a learned potential (OrbMol-v2, with a cheap continuum), with single points and forces by B3LYP-D4 in C-PCM water in PySCF, 2 runs (20 to 22 atoms): 264 to 464 s each on 8 vCPUs (AMD EPYC, Intel Xeon).", "relaxation of the likeliest forms by B3LYP-D4 in C-PCM water, in PySCF, 2 runs (3 to 4 atoms): 17 to 28 s each on 4 vCPUs (AMD EPYC).", "vibrations by B3LYP-D4 in C-PCM water, in PySCF, 2 runs (3 to 4 atoms): 5 to 17 s each on 4 vCPUs (AMD EPYC).", "def2-TZVPD single points in PySCF, in four functionals in SMD water, and in ωB97M-V also in C-PCM and a vacuum, 10 runs (3 to 20 atoms): 11 to 911 s each on 4 vCPUs (AMD EPYC).", "vibrations by B3LYP-D4 in C-PCM water, in PySCF, 4 runs (16 to 20 atoms): 251 to 491 s each on 16 vCPUs (AMD EPYC, Intel Xeon).", "a search of outer waters by a learned potential (OrbMol-v2, with a cheap continuum), 7 runs (40 to 56 atoms): 508 to 1,189 s each on 32 vCPUs (AMD EPYC).", "relaxation with outer waters by B3LYP-D4 in C-PCM water, in PySCF, 7 runs (40 to 56 atoms): 294 to 2,319 s each on 16 vCPUs (AMD EPYC, Intel Xeon).", "vibrations with outer waters by B3LYP-D4 in C-PCM water, in PySCF, 16 runs (40 to 56 atoms): 761 to 3,076 s each on 32 vCPUs (AMD EPYC, Intel Xeon).", "def2-TZVPD single points in PySCF, in three functionals in SMD water, 3 runs (55 atoms): 1,372 to 1,709 s each on 16 vCPUs (AMD EPYC).", "def2-TZVPD single points in PySCF, in three functionals in SMD water, 3 runs (40 atoms): 764 to 942 s each on 8 vCPUs (AMD EPYC).", "def2-TZVPD single points in PySCF, in three functionals in SMD water (56 atoms): 1,132 s on 32 vCPUs (AMD EPYC)."]}